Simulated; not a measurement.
{"formula": "In3AlSb4", "space_group": "I-42m", "property": "point defect", "of": {"defect": "interstitial H"}, "method": {"name": "r²SCAN+rVV10 supercell at one k-point, searched from several starting structures in PBEsol, corrected for its size, and set against HSE06's band edges", "program": "VASP 6.6.1, with our DFT code for the band edges and the permittivity, and pydefect 0.10.1 for the correction", "known_error": "Hydrogen's levels were 0.07 eV from measured ones on average in eight semiconductors; formation energies were 0.5 eV off for Schottky and Frenkel pairs, nearly all in halides, and a like calculation of neutral oxygen vacancies was 0.8 eV off."}, "notes": ["Charges from +1 to −1 were calculated, in a supercell of 48 atoms whose images lie 12.0 Å apart. There, at one mean-value k-point, away from Γ, VASP relaxed eleven defect structures with PBEsol, and then, with r²SCAN+rVV10, the best at each charge that the defect held. A relaxation stops, often at its first step in the second functional, once it is predicted to gain under 4 meV more in the first or 8 meV in the second, and that gain is counted. One that runs out of steps may have up to 50 meV left. The size correction (after Kumagai and Oba) uses a static permittivity of 15.1 to 15.2 by axis.", "H₂ is taken as no richer than at 1000 K and 1 bar, and all else is at 0 K.", "Only its likeliest places were calculated, so a lower one may have been missed. Only the nearest neighbours are listed, so longer bonds may be left out.", "The remaining notes are on the crystal's structure and ground state.", "Without spin–orbit coupling, a narrow gap in r²SCAN+rVV10 of a compound of Sb, Te, Hg or Tl can be too wide as well as too narrow.", "With spin–orbit coupling a gap in r²SCAN+rVV10 is usually too narrow, so it needn't be nearer the real one than the gap without."], "structure": {"cell": {"a": 6.425, "c": 12.845}, "sites": [["In", "2a", 0, 0, 0], ["In", "4d", 0, 0.5, 0.25], ["Al", "2b", 0, 0, 0.5], ["Sb", "8i", 0.2395, 0.2395, 0.3792]], "relaxed_in": "r²SCAN+rVV10", "starting_structure": "a guess, made by putting other elements into another crystal's structure, and relaxing or resizing it with learned potentials"}, "values": {"host_band_gap_eV": 0.83, "stable_charges": [1, -1], "transition_levels": [{"charges": "+1/-1", "above_valence_band_eV": 0.38, "below_conduction_band_eV": 0.45}], "formation_energy_with_fermi_level_at_valence_band_top_eV": {"+1": 1.48, "-1": 2.24}, "formation_energy_with_fermi_level_in_mid_gap_eV": 1.83, "growth_for_these_energies": {"favours_the_defect": "most", "chemical_potentials_from_elements_at_0_K_eV": {"H": -0.71}, "in_equilibrium_with": ["H₂ gas at 1000 K and 1 bar"]}}, "ground_state": {"method": "r²SCAN+rVV10", "program": "our DFT code", "energy_above_hull_meV_per_atom": 1, "magnetic_order": "none"}, "notes_on_the_results": {"notes": ["Aligned by the mean electrostatic potential, HSE06's valence-band top lies 0.15 eV below r²SCAN+rVV10's, and its conduction-band bottom 0.10 eV above r²SCAN+rVV10's, whose gap is 0.59 eV with the supercell's settings. These values leave out spin–orbit coupling, which narrows the ground state's gap by 0.22 eV. Unless it is said below, a deep level stays put while those edges move, so its depth changes by that edge's shift.", "The level (+1/−1) takes more than one electron at once (negative U), and there the charge 0 lies 0.36 eV higher by a hydrogen-like estimate.", "At a charge of +1, it has 1 Sb at 1.71 Å and 1 In at 1.99 Å. At a charge of −1, it has 1 Al at 1.63 Å, and one Al atom has moved 0.9 Å towards it."]}, "run_times": {"this_property": ["Our DFT code, r²SCAN single point, 2 runs (8 atoms): 7 s (32 k-points) and 11 s (147 k-points) on 4 vCPUs (AMD EPYC).", "Our DFT code, r²SCAN single point with band energies, 3 runs (8 atoms): from 11 s (5×5×5 k-mesh, bands at 3 k-points) to 20 s (5×5×5 k-mesh, bands at 61 k-points) on 4 vCPUs, summing to 48 s.", "Our DFT code, HSE06 single point with band energies (8 atoms, 75 k-points, bands at 1 k-point): 52 s on 16 vCPUs (AMD EPYC).", "Our DFT code, r²SCAN DFPT Γ-point phonons, permittivity and Born charges with their ground state (8 atoms, 147 k-points, further k-points of its own for the field's response): 71 s on 16 vCPUs (AMD EPYC).", "pydefect, finite-size charge corrections, 11 runs: 2 to 3 s each on 4 vCPUs (AMD EPYC), summing to 28 s.", "Its runs, timed or not, include those on the perfect crystal, and any on an element, but not those behind its hull of competing phases."]}}